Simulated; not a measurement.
{"formula": "Ni6AuZn2", "space_group": "C2/m", "property": "Bader charges", "method": {"name": "r²SCAN, with Bader's analysis of the density", "program": "our DFT code", "known_error": "In our tests on over 100 crystals, our DFT code's and VASP's mean charges of an element differed by 0.01 e in the median, and by about 0.3 e at most, in perchlorates, where our DFT code's match a calculation with all the electrons."}, "notes": ["Sites are numbered by element in the order of the structure's list, and are given only where an element's atoms differ by 0.05 e or more.", "A Bader charge is not an oxidation state: in a salt it's usually smaller, and in an alloy it also counts how the atoms share the space.", "Our own script averages the atoms' charges, and gives any maximum of the density on a bond between two like atoms of a non-metal or metalloid to those atoms.", "Electrons between the atoms, as in an electride, count as an atom's unless the density has a maximum there.", "The values leave out spin–orbit coupling.", "The remaining notes are on the crystal's structure and ground state.", "r²SCAN can give a metal moments that are too large, or that the real one lacks, and can choose the wrong order."], "caution": "The crystal's structure or ground state is in some doubt; see the notes after the results.", "structure": {"cell": {"a": 7.988, "b": 3.627, "c": 7.69, "beta": 107.66}, "sites": [["Ni", "4i", 0.0057, 0, 0.3466], ["Ni", "4i", 0.3389, 0, 0.1283], ["Ni", "4i", 0.3396, 0, 0.4493], ["Au", "2a", 0, 0, 0], ["Zn", "4i", 0.3219, 0, 0.765]], "relaxed_in": "r²SCAN", "starting_structure": "a calculated one from the Alexandria database"}, "values": {"mean_charges_e": {"Ni": -0.02, "Au": -0.64, "Zn": 0.38}, "charges_of_unlike_sites_e": {"Ni1": -0.03, "Ni2": 0.04, "Ni3": -0.07}, "mean_basin_volumes_Å3": {"Ni": 11.2, "Au": 17.5, "Zn": 10.7}}, "ground_state": {"method": "r²SCAN", "program": "our DFT code", "energy_above_hull_meV_per_atom": 57, "magnetic_order": "ferromagnetic", "kind_of_order_is_decided_in_this_method": false}, "notes_on_the_results": {"notes": ["The remaining notes are on the crystal's structure and ground state.", "The magnetic order is undecided, since the lowest states are too close to rank with confidence."]}, "run_times": {"this_property": ["Our DFT code, r²SCAN single point with Bader charges (9 atoms, 1,080 k-points, spin-polarised): 2.4 min on 16 vCPUs (Intel Xeon)."]}}